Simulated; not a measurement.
{"formula": "Sr2ZrIrO6", "space_group": "Fm-3m", "property": "electric field gradients and quadrupole couplings", "method": {"name": "r²SCAN", "program": "dft", "known_error": "In our tests on 74 crystals, none a known magnet or with a U, 83 quadrupole couplings lay typically 10% from the measured ones, but small ones can be far off, and in four salts with nearly degenerate d orbitals Fe's Mössbauer splittings were mostly 1.6 to 3 times too large."}, "notes": ["The gradients are for atoms at rest. Vzz is the tensor's principal value of largest size. A coupling is the size of eQVzz/h, for the isotope's tabulated quadrupole moment Q (Stone, IAEA, INDC(NDS)-0833, 2021).", "Spin–orbit coupling is left out, which can move the gradients at and beside Ir. In our tests it moved some heavy elements' by next to nothing, and Bi's in Bi₂Se₃ by over half.", "The gradients are those of the magnetic state, whose order, uneven filling of the orbitals or slight distortion can give a site a gradient or an asymmetry that the structure's symmetry forbids. Where it makes a site's atoms differ, the largest is given. An NQR line leaves out the hyperfine field of that order, which would split it.", "The remaining notes are on the crystal's structure and ground state.", "Without a U, r²SCAN can turn an insulating oxide or halide with moments into a metal.", "The magnetic orders were compared without spin–orbit coupling, which is strong on Ir, and can change which is lowest.", "r²SCAN can give a metal moments that are too large, or that the real one lacks, and can choose the wrong order."], "caution": "The crystal's structure or ground state is in some doubt; see the notes after the results.", "structure": {"cell": {"a": 8.074}, "sites": [["Sr", "8c", 0.25, 0.25, 0.25], ["Zr", "4a", 0, 0, 0], ["Ir", "4b", 0.5, 0.5, 0.5], ["O", "24e", 0.2547, 0, 0]], "relaxed_in": "r²SCAN", "starting_structure": "a calculated one from the Alexandria database"}, "values": {"sites": {"Sr": {"Vzz_1e21_V_per_m2": 0.0}, "Zr": {"Vzz_1e21_V_per_m2": 0.0}, "Ir": {"Vzz_1e21_V_per_m2": 0.0}, "O": {"Vzz_1e21_V_per_m2": 6.27, "asymmetry": 0.0, "Vzz_axis": "along ⟨100⟩ (along its bonds to Ir and Zr)", "isotope": "17O", "quadrupole_coupling_size_MHz": 3.88, "highest_NQR_line_MHz": 1.16}}}, "ground_state": {"method": "r²SCAN", "program": "dft", "energy_above_hull_meV_per_atom": 10, "magnetic_order": "ferromagnetic"}, "notes_on_the_results": {"notes": ["Among the atoms of O, Vzz lies along 3 different directions.", "By Löwdin's projections, O's p orbital along the axis of Vzz holds 1.54 electrons, and the two across it 1.72 each on average. These counts move charge from anions to cations, so they compare only between sites with like neighbours, and to about 0.03 electron. In our tests an imbalance of under 0.2 electron followed the gradient poorly.", "The remaining notes are on the crystal's structure and ground state.", "The crystal lies 10 meV per atom above another structure of this formula, one built by analogy with a form of Sr₂LuIrO₆, in space group P2_1/c.", "The Ir ions lie on a symmetry axis and, by a rough count from the net moment, may have their d level partly filled. Uniform strains that split it led to no clearly lower state, but no run started from a Jahn–Teller distortion that alternates from ion to ion. So r²SCAN could have missed a gap that needs such a distortion, or an order of the orbitals or charges.", "Spin–orbit coupling takes the ground state's largest spin moment from 0.46 to 0.13 μB."]}, "run_times": {"this_property": ["r²SCAN single point with electric field gradients (10 atoms, 15×15×15 k-mesh, spin-polarised): 18 s on 16 vCPUs (Intel Xeon).", "r²SCAN single point with electric field gradients (10 atoms, 11×11×11 k-mesh, spin-polarised): 39 s on 4 vCPUs (Intel Xeon).", "r²SCAN single point (10 atoms, 1,024 k-points, spin-polarised): 51 s on 4 vCPUs (Intel Xeon).", "Together these used 11 vCPU-minutes."]}}